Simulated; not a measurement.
{"formula": "K7PbBi2B15O30", "space_group": "R32", "property": "refractive index and optical absorption", "method": {"name": "r²SCAN with spin–orbit coupling, by independent particles, with the shift that would give HSE06's gap without the coupling, and without excitons, local fields or phonons", "program": "dft", "known_error": "In our tests it missed 15 measured gaps of compounds of Tl, Pb or Bi by 0.4 eV on average, mostly too low, and eight refractive indices were 4% too high."}, "notes": ["Each transition is smeared by 0.1 eV, which limits how well an onset is placed.", "The remaining notes are on the crystal's structure and ground state.", "With spin–orbit coupling a gap in r²SCAN is usually too narrow, so it needn't be nearer the real one than the gap without."], "caution": "The crystal's structure or ground state is in some doubt; see the notes after the results.", "structure": {"cell": {"a": 13.327, "c": 15.397}, "sites": [["K", "3a", 0, 0, 0], ["K", "9d", 0.4878, 0, 0], ["K", "9e", 0.4721, 0, 0.5], ["Pb", "3b", 0, 0, 0.5], ["Bi", "6c", 0, 0, 0.265], ["B", "9d", 0.7485, 0, 0], ["B", "18f", 0.083, 0.557, 0.2839], ["B", "18f", 0.0971, 0.5634, 0.7993], ["O", "18f", 0.0094, 0.8186, 0.0771], ["O", "18f", 0.0185, 0.4952, 0.2117], ["O", "18f", 0.034, 0.5974, 0.3432], ["O", "18f", 0.0493, 0.1434, 0.6265], ["O", "18f", 0.0579, 0.1766, 0.1958]], "relaxed_in": "r²SCAN", "starting_structure": "a calculated one from the Materials Cloud three-dimensional crystals database, as copied in the data set Massive Atomic Diversity"}, "values": {"refractive_index_at_long_wavelengths": 1.64, "electronic_permittivity": 2.69, "refractive_index_at_589_nm": 1.67, "refractive_index_at_589_nm_by_polarisation": {"across c": 1.66, "along c": 1.68}, "birefringence_at_long_wavelengths": 0.016, "birefringence_at_589_nm": 0.018, "abbe_number": 33, "onset_of_direct_absorption_at_1_per_μm_eV": 4.54, "onset_above_band_gap_eV": 0.59, "onset_of_direct_absorption_at_10_per_μm_eV": 4.73, "direct_absorption_at_589_nm_per_μm": 0, "efficiency_of_an_ideal_solar_cell_0.5_μm_thick_by_direct_absorption_percent": 0.0}, "ground_state": {"method": "r²SCAN", "program": "dft", "energy_above_hull_meV_per_atom": 19, "magnetic_order": "none"}, "notes_on_the_results": {"notes": ["Every transition is moved up by 0.86 eV, which without the coupling would make the least direct gap 4.69 eV, as in HSE06. The coupling narrows r²SCAN's least direct gap by 0.74 eV, to 3.09 eV, which the shift makes 3.95 eV. It narrows r²SCAN's band gap by 0.58 eV, and the same change turns the 4.53 eV in HSE06 into 3.95 eV.", "Direct absorption that is under 1 per μm, but can still matter in a thick piece, begins at the least direct gap of 3.95 eV.", "The polarisations' onsets lie close together: their spread, from where one reaches 1 per μm to where all do, is 0.01 eV.", "Up to 11 eV, the mean ε₂, smoothed by 0.1 eV, has peaks of 1.3 at 4.9 eV, 1.9 at 6.6 eV, 2.2 at 9.2 eV and 2.0 at 10.2 eV.", "Without the coupling, by the same functional and shift, absorption would reach 1 per μm at 5.36 eV, which is 0.83 eV above its band gap of 4.53 eV; the spread between polarisations would be 0.10 eV; the index at 589 nm would be 1.65; the Abbe number would be 41.3; a film's efficiency would be 0.0%.", "The remaining notes are on the crystal's structure and ground state.", "The ground state's band edges weren't searched for again with spin–orbit coupling, so its gap with that may be too wide.", "Without spin–orbit coupling, a wide gap in r²SCAN of an oxide of Bi is typically within about 10% of the measured edge of absorption."]}, "run_times": {"this_property": ["r²SCAN single point (55 atoms, 54 k-points): 19 s on 16 vCPUs (AMD EPYC).", "HSE06 single point (55 atoms, 2×2×2 k-mesh): 27 s on 16 vCPUs (AMD EPYC).", "r²SCAN+SOC single point with band energies (55 atoms, 3×3×3 k-mesh, with a search for the band edges over many further k-points): 47 s on 16 vCPUs (AMD EPYC).", "r²SCAN+SOC single point with independent-particle optics (55 atoms, 3×3×3 k-mesh, 9×9×9 k-mesh for the optics, 666 bands): 27 min on 16 vCPUs (AMD EPYC).", "r²SCAN single point with independent-particle optics, 2 runs (55 atoms, 3×3×3 k-mesh, 333 bands): 51 s (k·p interpolation between the k-points) and 4.2 min (9×9×9 k-mesh for the optics) on 16 vCPUs (AMD EPYC).", "Together these used 9.0 vCPU-hours."]}}